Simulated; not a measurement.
{"material": "amorphous SiO₂/largely crystalline HfO₂ with an oxide layer of 75% La and 25% Ac", "family": "dipole layers between amorphous silica and largely crystalline hafnia", "design": {"dopant": "Ac", "codopant": "La", "share": 75}, "added_cations_1e14_per_cm2": {"Ac": 1.81, "La": 5.44}, "method": "Learned potentials made this structure. NEP89 quenched the two films, and PET-MAD relaxed them, and then, with every mass set to 25 u, melted the middle of the stack at 5000 K, held it at 3200 K for 4.5 ps, cooled it to 1400 K in 9 ps and then to 100 K, and relaxed it. r²SCAN at 500 eV (PAW, Γ point, dipole correction) then relaxed it for up to 12 steps, towards 0.12 eV/Å. Atoms tagged 0 stayed where the potentials put them, and those tagged 2 moved as one body. The undoped stacks' and crystalline oxides' values were calculated beforehand in the DFT code, with the same PAW files. A threshold shift is the vacuum step of a blank, which is the same stack with a layer of HfO₂, less this stack's.", "check_against_measurements": "This method missed its check: for six elements, differences between mean shifts were 0.32 V off, where 0.25 was allowed and predicting no change gives 0.44. That supports a large change's direction, and not its size. The other quantities are unchecked. No measured shift was compared for Ac.", "limits": "There is no silicon channel, gate metal or fixed charge, and the layer was put at the interface by hand. The potentials have no explicit long-range electrostatics. PET-MAD's energies favour large dipoles more than r²SCAN's do, so it probably exaggerates differences between layers. The slab's free faces can set its gap. The melt's height is fixed by an assumed volume for each oxide, which the added thickness mostly repeats.", "note": "This is one small glass. Its step scatters from glass to glass by 0.6 to 1.2 V, depending on the layer, so only the mean of many is a prediction. A state's shares are as the DFT code divides it among the atoms, and another division would give other shares.", "zero_of_the_shifts": "The blank only adds HfO₂ to HfO₂, which should shift nothing, yet its vacuum step lies 0.26 ± 0.05 V from that of the stack with no layer, for an unknown cause. So the zero of these shifts is unsure by about that much, and those from the blank were mostly more negative than the measured ones.", "threshold_shift_of_all_cells_V": {"mean": -0.598, "standard_error": 0.068, "cells": 128, "mean_from_the_stack_with_no_layer": -0.333}, "r2SCAN": {"vacuum_step_hafnia_less_silica_eV": -0.141, "slab_gap_eV": 3.875, "highest_filled_state_shares": {"O": 0.95, "Si": 0.0, "Hf": 0.04, "La": 0.0, "Ac": 0.0}, "lowest_empty_state_shares": {"O": 0.2, "Si": 0.1, "Hf": 0.0, "La": 0.7, "Ac": 0.0}, "threshold_shift_V": -1.282, "largest_force_left_eV_per_angstrom": 0.77, "dopants": {"Ac": {"effective_coordination_number": 5.02, "oxygen_bond_angstrom": 2.516, "share_of_its_oxygens_on_Si": 0.42, "share_of_its_oxygens_on_Hf": 0.5}, "La": {"effective_coordination_number": 5.12, "oxygen_bond_angstrom": 2.412, "share_of_its_oxygens_on_Si": 0.67, "share_of_its_oxygens_on_Hf": 0.3}}, "Si_O_Si_bridges": 41, "oxygens_on_one_Si": 14, "O_O_bonds": 0}, "structure_from_the_learned_potentials": {"cell_angstrom": [10.5, 10.5, 30.0], "elements": "O O Si O O O O O O Si Si O Si Si Si O O O Si O O O Si O O O Si Si O O Si O O O Si O Si O O Si O O O O O Si O Si O Si Si O O Si Si Si O O O O O Si O O O O Si Si O O O O Hf Hf O Hf O O Hf O Hf O O Hf Hf O Hf O Hf O O O O O O Hf O O O O O Hf O Hf O O Hf Hf O O Hf O O O O O O O O O Hf O O O O Hf O O Hf Hf Hf O O Hf O Hf Hf O O O O O Hf O La La La O O O O O La O O Ac La La O O O O O Ac", "tags": "10000100011111010100010000011110100100011101110110011100100100010010101011121212111122212122221111112211112121212221212212112212111122222222112211111111111111111111", "positions_angstrom": [[5.6, 4.086, 10.365], [2.27, 1.735, 8.559], [4.449, 5.534, 6.362], [8.019, 7.15, 5.369], [8.524, 3.012, 6.593], [1.799, 6.881, 10.942], [5.318, 6.712, 5.621], [0.569, 9.319, 8.809], [6.514, 10.289, 7.859], [2.904, 0.77, 9.73], [3.638, 5.856, 14.693], [5.801, 8.527, 9.851], [9.834, 0.133, 14.192], [5.736, 0.782, 11.188], [6.81, 8.898, 8.677], [9.999, 0.907, 15.589], [5.598, 1.404, 5.996], [8.351, 9.022, 9.289], [6.651, 0.181, 6.261], [6.735, 7.722, 7.567], [9.37, 0.597, 8.013], [1.796, 0.723, 10.956], [8.494, 4.187, 7.706], [1.124, 5.967, 8.484], [9.398, 8.479, 7.06], [2.342, 7.92, 7.338], [1.857, 1.486, 6.971], [9.323, 4.432, 10.256], [8.154, 3.731, 15.197], [10.472, 5.203, 15.917], [8.527, 7.04, 11.865], [7.057, 4.287, 8.406], [1.422, 2.647, 12.814], [2.818, 5.676, 6.267], [5.484, 4.293, 8.751], [3.371, 0.975, 13.094], [4.62, 2.615, 6.494], [8.17, 0.663, 5.824], [8.886, 5.684, 7.29], [5.649, 8.33, 11.442], [7.109, 0.556, 10.434], [2.212, 8.281, 13.287], [1.88, 10.378, 6.739], [4.346, 1.148, 10.373], [8.283, 3.39, 11.038], [1.616, 5.486, 10.041], [4.791, 5.529, 7.957], [1.856, 1.105, 12.604], [5.977, 2.181, 12.041], [1.972, 9.331, 7.973], [1.638, 6.504, 7.018], [8.621, 5.911, 10.598], [9.297, 9.164, 14.564], [2.736, 7.196, 12.227], [9.27, 1.555, 6.689], [6.573, 7.714, 5.947], [2.9, 4.59, 10.339], [0.367, 1.914, 6.412], [4.869, 4.063, 5.762], [9.339, 8.412, 11.659], [4.868, 2.918, 8.095], [9.285, 6.987, 6.408], [3.149, 9.836, 8.965], [4.255, 7.588, 11.759], [9.59, 3.572, 8.734], [6.321, 9.27, 5.474], [6.714, 3.592, 11.519], [9.541, 9.507, 8.316], [5.513, 9.868, 12.084], [3.066, 2.214, 6.174], [0.344, 4.662, 10.712], [0.346, 6.641, 6.016], [4.886, 5.008, 20.327], [8.546, 4.714, 20.536], [2.916, 8.776, 20.018], [3.123, 0.826, 23.094], [6.698, 0.691, 20.971], [8.373, 9.918, 22.615], [4.63, 9.672, 20.482], [6.622, 7.512, 24.628], [9.909, 1.894, 19.285], [5.037, 3.209, 19.534], [0.744, 0.103, 13.294], [7.933, 3.622, 17.134], [10.123, 6.073, 23.105], [3.119, 4.699, 24.579], [8.376, 3.409, 24.201], [10.27, 3.459, 20.506], [4.874, 8.66, 24.199], [7.924, 3.14, 19.449], [1.374, 7.19, 22.813], [4.872, 1.944, 22.808], [4.873, 7.192, 22.81], [3.121, 9.95, 24.562], [8.913, 6.354, 13.295], [8.168, 9.651, 20.476], [1.887, 3.09, 16.112], [6.845, 7.982, 16.51], [10.043, 0.675, 21.004], [10.26, 8.736, 20.238], [10.121, 7.512, 24.628], [3.123, 6.073, 23.105], [4.952, 0.317, 18.86], [1.344, 4.815, 20.373], [3.113, 0.622, 21.019], [2.073, 3.698, 18.867], [6.622, 6.076, 23.102], [6.354, 1.743, 19.229], [10.127, 2.259, 24.622], [3.259, 10.379, 16.093], [8.373, 8.663, 24.2], [8.848, 0.942, 13.196], [8.378, 4.668, 22.622], [1.377, 1.943, 22.803], [1.368, 9.915, 22.615], [6.784, 5.263, 16.969], [6.625, 9.955, 24.571], [1.047, 0.735, 18.867], [4.878, 9.916, 22.616], [10.128, 4.702, 24.579], [1.409, 10.008, 20.497], [3.123, 2.256, 24.628], [3.093, 5.636, 20.976], [10.137, 5.992, 20.93], [4.869, 4.666, 22.623], [4.872, 3.409, 24.203], [6.72, 5.585, 20.955], [6.624, 4.702, 24.573], [1.504, 4.745, 17.092], [6.776, 6.898, 18.163], [10.021, 7.31, 18.864], [1.077, 6.028, 18.725], [8.372, 7.192, 22.811], [10.125, 0.824, 23.095], [6.623, 2.262, 24.624], [1.373, 8.659, 24.2], [6.623, 0.826, 23.096], [3.126, 7.51, 24.631], [10.122, 9.953, 24.57], [8.374, 1.943, 22.808], [8.549, 5.817, 18.79], [8.198, 8.368, 18.789], [1.376, 3.408, 24.201], [1.373, 4.664, 22.62], [4.031, 9.501, 14.401], [8.389, 9.689, 16.803], [9.231, 0.147, 11.16], [2.784, 5.821, 13.181], [4.661, 7.094, 14.644], [2.54, 6.031, 15.875], [6.895, 7.488, 12.034], [6.42, 4.606, 12.679], [3.707, 3.609, 12.395], [6.753, 2.052, 17.273], [8.349, 0.526, 18.933], [0.264, 7.29, 14.754], [10.346, 3.108, 14.771], [6.797, 5.748, 14.625], [4.404, 4.456, 14.571], [9.848, 3.011, 17.552], [6.38, 8.66, 20.453], [10.192, 8.062, 17.031], [5.041, 6.316, 18.894], [3.009, 1.529, 17.655]]}, "structure_after_r2SCAN": {"cell_angstrom": [10.5, 10.5, 30.0], "elements": "O O Si O O O O O O Si Si O Si Si Si O O O Si O O O Si O O O Si Si O O Si O O O Si O Si O O Si O O O O O Si O Si O Si Si O O Si Si Si O O O O O Si O O O O Si Si O O O O Hf Hf O Hf O O Hf O Hf O O Hf Hf O Hf O Hf O O O O O O Hf O O O O O Hf O Hf O O Hf Hf O O Hf O O O O O O O O O Hf O O O O Hf O O Hf Hf Hf O O Hf O Hf Hf O O O O O Hf O La La La O O O O O La O O Ac La La O O O O O Ac", "tags": "10000100011111010100010000011110100100011101110110011100100100010010101011121212111122212122221111112211112121212221212212112212111122222222112211111111111111111111", "positions_angstrom": [[5.567, 4.069, 10.337], [2.27, 1.735, 8.559], [4.449, 5.534, 6.362], [8.019, 7.15, 5.369], [8.524, 3.012, 6.593], [1.799, 7.014, 10.858], [5.318, 6.712, 5.621], [0.569, 9.319, 8.809], [6.514, 10.289, 7.859], [2.937, 0.783, 9.73], [3.506, 6.196, 14.67], [5.752, 8.558, 9.796], [9.848, 0.919, 14.021], [5.744, 0.786, 11.175], [6.81, 8.898, 8.677], [9.932, 1.75, 15.367], [5.598, 1.404, 5.996], [8.348, 9.011, 9.28], [6.651, 0.181, 6.261], [6.735, 7.722, 7.567], [9.37, 0.597, 8.013], [1.87, 0.784, 10.977], [8.494, 4.187, 7.706], [1.124, 5.967, 8.484], [9.398, 8.479, 7.06], [2.342, 7.92, 7.338], [1.857, 1.486, 6.971], [9.333, 4.524, 10.202], [8.052, 4.438, 15.014], [10.263, 6.052, 15.533], [8.623, 7.138, 11.669], [7.057, 4.287, 8.406], [1.531, 2.855, 12.688], [2.818, 5.676, 6.267], [5.484, 4.293, 8.751], [3.473, 1.204, 13.102], [4.62, 2.615, 6.494], [8.17, 0.663, 5.824], [8.886, 5.684, 7.29], [5.635, 8.359, 11.388], [7.131, 0.52, 10.442], [2.312, 8.621, 13.03], [1.88, 10.378, 6.739], [4.411, 1.136, 10.293], [8.25, 3.565, 10.998], [1.63, 5.566, 10.057], [4.791, 5.529, 7.957], [1.96, 1.302, 12.594], [6.026, 2.172, 12.014], [1.972, 9.331, 7.973], [1.638, 6.504, 7.018], [8.668, 6.056, 10.382], [9.028, 10.041, 14.201], [2.752, 7.37, 12.137], [9.27, 1.555, 6.689], [6.573, 7.714, 5.947], [2.908, 4.681, 10.354], [0.367, 1.914, 6.412], [4.869, 4.063, 5.762], [9.475, 8.502, 11.605], [4.868, 2.918, 8.095], [9.285, 6.987, 6.408], [3.149, 9.836, 8.965], [4.33, 7.462, 11.644], [9.59, 3.572, 8.734], [6.321, 9.27, 5.474], [6.68, 3.596, 11.476], [9.541, 9.507, 8.316], [5.472, 9.87, 12.051], [3.066, 2.214, 6.174], [0.328, 4.761, 10.724], [0.346, 6.641, 6.016], [4.657, 6.068, 20.039], [8.309, 5.69, 20.238], [2.726, 9.797, 19.647], [2.874, 1.836, 22.774], [6.463, 1.695, 20.641], [8.123, 10.927, 22.296], [4.396, 10.747, 20.148], [6.372, 8.522, 24.309], [9.71, 2.863, 19.06], [4.926, 4.264, 19.37], [0.79, 0.37, 13.321], [7.891, 4.708, 16.949], [9.873, 7.083, 22.786], [2.869, 5.709, 24.259], [8.127, 4.418, 23.882], [10.033, 4.429, 20.282], [4.625, 9.67, 23.88], [7.79, 4.06, 19.176], [1.125, 8.199, 22.493], [4.622, 2.954, 22.489], [4.624, 8.201, 22.491], [2.871, 10.959, 24.242], [9.004, 6.42, 13.06], [7.916, 10.623, 20.162], [1.578, 3.847, 15.721], [6.267, 9.321, 16.276], [9.81, 1.646, 20.708], [10.005, 9.69, 19.886], [9.872, 8.521, 24.308], [2.874, 7.082, 22.786], [4.728, 1.373, 18.505], [1.121, 5.742, 20.066], [2.84, 1.623, 20.696], [1.836, 4.507, 18.651], [6.372, 7.086, 22.783], [6.133, 2.778, 18.898], [9.877, 3.269, 24.302], [2.949, 10.786, 15.933], [8.124, 9.673, 23.88], [9.208, 1.816, 12.828], [8.128, 5.678, 22.303], [1.128, 2.953, 22.484], [1.119, 10.925, 22.295], [6.774, 6.364, 16.484], [6.376, 10.965, 24.252], [0.756, 1.61, 18.554], [4.629, 10.926, 22.296], [9.878, 5.711, 24.26], [1.172, 10.933, 20.184], [2.873, 3.266, 24.309], [2.836, 6.659, 20.65], [9.874, 6.975, 20.604], [4.619, 5.675, 22.303], [4.623, 4.418, 23.884], [6.492, 6.602, 20.653], [6.374, 5.712, 24.254], [1.101, 5.397, 16.871], [6.476, 7.944, 17.702], [9.755, 8.198, 18.562], [0.76, 6.859, 18.389], [8.122, 8.202, 22.491], [9.875, 1.834, 22.776], [6.373, 3.272, 24.305], [1.124, 9.669, 23.88], [6.373, 1.836, 22.777], [2.876, 8.519, 24.312], [9.873, 10.963, 24.251], [8.125, 2.953, 22.489], [8.291, 6.677, 18.433], [7.922, 9.25, 18.477], [1.126, 4.418, 23.882], [1.124, 5.674, 22.3], [4.179, 9.773, 14.639], [8.262, 10.65, 16.54], [9.265, 0.257, 11.165], [2.63, 6.064, 13.18], [4.582, 7.397, 14.485], [2.458, 6.558, 15.842], [6.985, 7.594, 11.899], [6.279, 4.611, 12.602], [3.738, 3.811, 12.472], [6.618, 3.193, 17.013], [8.157, 1.468, 18.608], [0.167, 8.117, 14.419], [10.186, 3.997, 14.235], [6.687, 6.164, 14.171], [4.321, 4.811, 14.574], [9.808, 4.113, 17.377], [6.128, 9.69, 20.154], [9.919, 8.95, 16.724], [4.847, 7.281, 18.506], [2.662, 2.216, 17.216]]}, "run_times": ["melt and quench of 2 cells with the learned potential PET-MAD, 64 runs (164 atoms): 1,995 to 6,386 s each on 4 vCPUs (AMD EPYC, Intel Xeon).", "r²SCAN relaxation, 128 runs (164 atoms): 280 to 3,078 s each on 16 vCPUs (AMD EPYC, Intel Xeon).", "HSE06 single point, 4 runs (164 atoms): 790 to 1,304 s each on 16 vCPUs (AMD EPYC, Intel Xeon)."]}